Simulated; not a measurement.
{"formula": "KScBr4", "space_group": "C2/c", "property": "relaxed structure and formation energy", "method": {"name": "r²SCAN+rVV10", "program": "dft"}, "notes": ["The hull is built from a list of measured and predicted phases of these elements, in the same method. Most of those were relaxed by a learned potential and then loosely by DFT, which in a few left the potential's cell as it was.", "In our tests the cohesive energies of 22 transition metals missed by 0.4 eV per atom on average, and a compound carries its elements' errors in proportion.", "A label such as Br1 counts that element's sites, in the structure's order.", "The formation energy is relative to bcc K, hcp Sc (ferromagnetic in r²SCAN+rVV10, unlike the real metal; the moments lower that metal by about 40 meV per Sc atom) and solid Br₂.", "Our list of phases has no other structure of this formula, so none was compared.", "The gap of a halide in r²SCAN+rVV10 is typically 25 to 35% too narrow, by our tests."], "caution": "Some of these results are doubtful; see the notes after them.", "values": {"formation_energy_eV_per_atom": -1.936, "energy_above_hull_meV_per_atom": 43, "cohesive_energy_eV_per_atom": 3.78, "band_gap_eV": 3.19, "gap_is_direct": true, "least_direct_gap_eV": 3.19, "density_g_per_cm3": 3.44, "volume_Å3_per_atom": 32.5, "magnetic_order": "none", "dimensions_of_bonding": 3, "is_polar": false, "nearest_neighbours_Å": {"Sc–Br": 2.53, "K–Br": 3.16}, "neighbours": {"K": "8 Br (2 at 3.16, 4 at 3.37 and 2 at 3.81 Å)", "Sc": "6 Br (2 at 2.53, 2 at 2.68 and 2 at 2.81 Å) [ScBr₆ octahedron, uneven bonds, angles 82 to 103°]", "Br1": "1 Sc at 2.53 Å and 2 K at 3.16 and 3.37 Å", "Br2": "2 Sc at 2.68 and 2.81 Å (98° apart) and 2 K at 3.37 and 3.81 Å"}, "lowest_mixture_of_other_formulas": [{"formula": "K3ScBr6", "space_group": "P2_1/c", "share_of_atoms": 0.556, "formation_energy_eV_per_atom": -2.0, "structure_is_by_analogy": true}, {"formula": "ScBr3", "space_group": "R-3", "share_of_atoms": 0.444, "formation_energy_eV_per_atom": -1.954, "structure_is_by_analogy": true}], "energy_above_that_mixture_meV_per_atom": 43}, "structure": {"cell": {"a": 9.46, "b": 14.758, "c": 6.683, "beta": 123.28}, "sites": [["K", "4e", 0, 0.137, 0.25], ["Sc", "4e", 0, 0.5821, 0.25], ["Br", "8f", 0.1583, 0.2962, 0.6817], ["Br", "8f", 0.2054, 0.4536, 0.2177]], "relaxed_in": "r²SCAN+rVV10", "before_relaxation": {"source": "a calculated one from the Alexandria database", "space_group": "C2/c", "cell": {"a": 10.041, "b": 15.671, "c": 6.732, "beta": 122.92}, "sites": [["K", "4e", 0, 0.1701, 0.25], ["Sc", "4e", 0, 0.5744, 0.25], ["Br", "8f", 0.1657, 0.3102, 0.7088], ["Br", "8f", 0.188, 0.45, 0.2189]]}}, "notes_on_the_results": {"notes": ["DFT reaches this structure both by itself and after a learned potential has taken the relaxation's first steps. No distortion of lower symmetry was looked for, except any that an order of spins or orbitals brings, so the crystal may be unstable against one.", "The crystal's relaxation moved far from the starting structure.", "Through its 6 Br, Sc shares edges with 2 Sc. That count leaves out K.", "No moments survive from a start with parallel spins.", "The band gap is direct, at the zone-boundary point k = (0, 1, 0). Here k is in the reciprocal axes of the conventional cell."], "on_the_method": {"known_error": "On compounds with a large volume per atom in our tests, it missed measured formation enthalpies by 0.06 eV per atom and volumes by 1.7% on average. Its competing phases and elements may have used any of our builds. Put on one zero, their energies agreed within 0.13 meV per atom in nine of ten, but about one magnetic run in fifty ended in another state."}}, "run_times": {"relaxation_and_ground_state": ["The learned potential PET-MAD, first guess at the structure, which DFT may not use (12 atoms): 8 s on 4 vCPUs (AMD EPYC).", "r²SCAN+rVV10 single point, 2 runs (12 atoms, 24 k-points, spin-polarised): 23 to 24 s each on 4 vCPUs (Intel Xeon).", "r²SCAN+rVV10 single point (12 atoms, 105 k-points): 9 s on 16 vCPUs (Intel Xeon).", "r²SCAN+rVV10 relaxation, 3 runs (12 atoms): from 8 s (3×3×3 k-mesh, 2 steps) to 16 s (24 k-points, 7 steps) on 16 vCPUs (Intel Xeon), summing to 37 s.", "r²SCAN+rVV10 single point with band energies, 3 runs (12 atoms, 36 k-points): from 8 s (bands at 45 k-points) to 13 s (bands at 37 k-points) on 16 vCPUs (Intel Xeon), summing to 33 s.", "Together these used 25 vCPU-minutes."]}}